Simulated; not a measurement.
{"formula": "BaNpHfO6", "space_group": "P-31c", "property": "relaxed structure and formation energy", "method": {"name": "r²SCAN+U (U = 1 eV on Np)", "program": "dft", "known_error": "On 18 oxides and halides of Np and Pu in our tests, each left out of the fit of its elements' energies, it missed measured formation enthalpies by 0.04 eV per atom on average, but, partly against estimated enthalpies, it put some halides 0.05 to 0.27 too low."}, "notes": ["A learned potential took the relaxation's first steps, and DFT finished it. No distortion of lower symmetry was looked for, except any that an order of spins or orbitals brings, so the crystal may be unstable against one.", "The values with spin–orbit coupling rest on a further run, with no atom moved and the spins started along c. All the others leave it out.", "The hull is built from a list of measured and predicted phases of these elements, in the same method. Most of those were relaxed by a learned potential and then loosely by DFT, which in a few left the potential's cell as it was.", "The energies of the metals with a U, and of O₂, F₂ and Cl₂, each have a shift that is fitted to measured formation enthalpies.", "The formation energy is relative to bcc Ba, Np's fitted energy, hcp Hf and O₂'s fitted energy.", "Our list of phases has no other structure of this formula, so none was compared.", "The moments on neptunium are the spins alone, without the orbital moment, which opposes the spin and is usually as large or larger. The real moments on neptunium, and their order, may be quite different, or they may vanish.", "Neptunium has no stable isotope, so this crystal is radioactive.", "The formation energy isn't corrected for spin–orbit coupling.", "In our tests on NpO₂ and PuO₂, the gap in r²SCAN+U was 0.9 to 1.4 eV too narrow (against the measured gaps in McCleskey et al., J. Appl. Phys. 113, 013515, 2013).", "With spin–orbit coupling a gap in r²SCAN+U is usually too narrow, so it needn't be nearer the real one than the gap without.", "r²SCAN+U can choose the wrong magnetic order, or give one to a crystal that really has none."], "caution": "Some of these results are doubtful; see the notes after them.", "structure": {"cell": {"a": 5.628, "c": 11.196}, "sites": [["Ba", "2b", 0, 0, 0], ["Np", "2c", "1/3", "2/3", 0.25], ["Hf", "2d", "2/3", "1/3", 0.25], ["O", "12i", 0.0026, 0.3811, 0.1511]], "relaxed_in": "r²SCAN+U (U = 1 eV on Np)", "before_relaxation": {"source": "a calculated one from the Alexandria database", "space_group": "P-31c", "cell": {"a": 5.657, "c": 11.352}, "sites": [["Ba", "2b", 0, 0, 0], ["Np", "2c", "1/3", "2/3", 0.25], ["Hf", "2d", "2/3", "1/3", 0.25], ["O", "12i", 0.0021, 0.3813, 0.1519]]}}, "values": {"formation_energy_eV_per_atom": -3.363, "energy_above_hull_meV_per_atom": 88, "band_gap_eV": 2.63, "gap_is_direct": false, "least_direct_gap_eV": 2.69, "density_g_per_cm3": 7.02, "volume_Å3_per_atom": 17.06, "magnetic_order": "ferromagnetic", "kind_of_order_is_decided_in_this_method": false, "net_moment_μB_per_formula_unit": 1.0, "band_gap_with_spin_orbit_eV": 2.38, "dimensions_of_bonding": 3, "is_polar": false, "nearest_neighbours_Å": {"Np–O": 2.07, "Hf–O": 2.09, "Ba–O": 2.73}, "neighbours": {"Ba": "6 O at 2.73 Å [BaO₆ octahedron, angles 86 to 94°]", "Np": "6 O at 2.07 Å [NpO₆ octahedron, angles 78 to 95°]", "Hf": "6 O at 2.09 Å [HfO₆ octahedron, angles 77 to 96°]", "O": "1 Np at 2.07 Å, 1 Hf at 2.09 Å and 1 Ba at 2.73 Å"}, "shortest_distances_of_other_pairs_Å": {"Np–Hf": 3.25}, "lowest_mixture_of_other_formulas": [{"formula": "BaNpO4", "space_group": "Pbcm", "share_of_atoms": 0.667, "formation_energy_eV_per_atom": -3.227, "structure_is_from": "the Materials Project"}, {"formula": "HfO2", "space_group": "P2_1/c", "share_of_atoms": 0.333, "formation_energy_eV_per_atom": -3.9, "structure_is_from": "the Materials Project"}], "energy_above_that_mixture_meV_per_atom": 88}, "notes_on_the_results": {"notes": ["Another state ties with parallel spins, which are shown by convention.", "The lowest orders that were compared lie within 1 meV per magnetic atom of each other, so in this method the crystal would order only below about 10 K, if at all, unless other pairs of spins couple more strongly.", "Through its 6 O, Ba shares corners with 6 Np and 6 Hf. Through its 6 O, Np shares edges with 3 Hf, and corners with 6 Ba. Through its 6 O, Hf shares edges with 3 Np, and corners with 6 Ba.", "The magnetic order is undecided, since the lowest states are too close to rank with confidence.", "The gap depends on the order: in r²SCAN+U and on the same k-points, another state, with opposed spins and no net moment, has a gap that is 0.12 eV wider.", "Occupations of the f shells' natural orbitals, out of 1 for each spin, with U = 1 eV on Np: Np, majority 1.00, 0.39, 0.35 × 2, 0.13 × 3 and minority 0.29, 0.25 × 2, 0.12 × 3, 0.02. These 5f orbitals are found without spin–orbit coupling, which would mix them, so the real states are combinations of them.", "The electrons with a U may settle in several states, and this is the lowest that a search found in this cell.", "The band gap is indirect, from Γ to a point near k = (0.45, −0.23, 0.17). Both edges of the gap belong to the majority spin. The least direct gap within one spin lies at Γ. Here k is in the reciprocal axes of the conventional cell."]}, "run_times": {"relaxation_and_ground_state": ["The learned potential PET-OMat, first guess at the structure, which DFT may not use (18 atoms): 11 s on 4 vCPUs (Intel Xeon).", "r²SCAN+U single point, 6 runs (18 atoms, 32 k-points): from 29 s (light settings) to 70 s (spin-polarised) on 4 vCPUs (Intel Xeon), summing to 4.8 min.", "r²SCAN+U single point, 8 runs (spin-polarised): from 17 s (36 atoms, 16 k-points, light settings) to 3.6 min (36 atoms, 96 k-points) on 16 vCPUs (Intel Xeon), summing to 7.9 min.", "r²SCAN+U search for the lowest filling of the orbitals, 2 runs (18 atoms, 12 k-points, spin-polarised, light settings): 37 s to 4.0 min each on 4 vCPUs (Intel Xeon).", "r²SCAN+U relaxation (18 atoms, 32 k-points, spin-polarised, 5 steps): 72 s on 16 vCPUs (Intel Xeon).", "r²SCAN+U single point with band energies, 3 runs (18 atoms, 192 k-points, spin-polarised): from 61 s (bands at 12 k-points) to 75 s (bands at 15 k-points) on 16 vCPUs (Intel Xeon), summing to 3.4 min.", "r²SCAN+U single point with band energies (18 atoms, 32 k-points, bands at 13 k-points, spin-polarised): 89 s on 4 vCPUs (Intel Xeon).", "r²SCAN+U+SOC single point with band energies, 2 runs (18 atoms, 32 k-points): 3.9 min (bands at 13 k-points) and 7.8 min (with a search for the band edges over many further k-points) on 16 vCPUs (Intel Xeon).", "Together these used 7.2 vCPU-hours."]}}